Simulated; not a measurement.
{"formula": "YB6", "space_group": "Pm-3m", "property": "relaxed structure and ground state", "method": {"name": "RPBE", "program": "dft", "in_general": "The crystal is relaxed with density functional theory in a plane-wave PAW code, using RPBE, a GGA functional, with spin. DFT starts from a learned potential's guess (PET-MAD or PET-OMat) where that lies near the starting structure, and from the starting structure too where the guess goes far. A few collinear magnetic orders are tried wherever a moment survives, and the relaxation keeps the starting symmetry unless such an order lowers it. All this is at 0 K, for perfectly ordered crystals, without zero-point energy, spin–orbit coupling, a Hubbard U or long-range dispersion forces."}, "structure": {"cell": {"a": 4.125}, "sites": [["Y", "1a", 0, 0, 0], ["B", "6f", 0.1989, 0.5, 0.5]], "relaxed_in": "RPBE", "starting_structure": "a calculated one from the Materials Project", "before_relaxation": {"space_group": "Pm-3m", "cell": {"a": 4.09}, "sites": [["Y", "1a", 0, 0, 0], ["B", "6f", 0.1989, 0.5, 0.5]]}}, "values": {"volume_Å3_per_atom": 10.03, "density_g_per_cm3": 3.64, "formation_energy_eV_per_atom": -0.399, "band_gap_eV": 0.0, "magnetic_order": "none"}, "notes_on_the_results": {"notes": ["Relaxed YB₆: space group Pm-3m, 7 atoms in the primitive cell, 10.03 Å³ per atom, 3.64 g/cm³", "Neighbours: Y has 24 B at 3.03 Å. B has 5 B (1 at 1.64 and 4 at 1.76 Å) and 4 Y at 3.03 Å.", "Formation energy: −0.399 eV per atom, from hcp Y (space group P6_3/mmc) and α-rhombohedral B (space group R-3m).", "Magnetism: no moments survive from a start with parallel spins.", "Band gap (RPBE): none, so it is a metal. The density of states at the Fermi level, averaged over about 0.1 eV, is 0.12 per eV per atom."]}, "run_times": {"this_calculation": ["RPBE single point, 4 runs (7 atoms): from 1 s (500 k-points, light settings) to 2 s (500 k-points, spin-polarised, light settings) on 4 vCPUs (AMD EPYC), summing to 7 s.", "RPBE relaxation (7 atoms, 9×9×9 k-mesh, 6 steps): 5 s on 4 vCPUs (AMD EPYC).", "RPBE single point with band energies (7 atoms, 686 k-points, bands at 118 k-points): 2 s on 4 vCPUs (AMD EPYC).", "Together these used 56 vCPU-seconds."]}}